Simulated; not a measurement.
{"material": "amorphous SiO₂/largely crystalline HfO₂ with an oxide layer of 75% Ce and 25% Al", "family": "dipole layers between amorphous silica and largely crystalline hafnia", "design": {"dopant": "Al", "codopant": "Ce", "share": 75}, "added_cations_1e14_per_cm2": {"Al": 1.81, "Ce": 5.44}, "method": "Learned potentials made this structure. NEP89 quenched the two films, and PET-MAD relaxed them, and then, with every mass set to 25 u, melted the middle of the stack at 5000 K, held it at 3200 K for 4.5 ps, cooled it to 1400 K in 9 ps and then to 100 K, and relaxed it. r²SCAN at 500 eV (PAW, Γ point, dipole correction) then relaxed it for up to 12 steps, towards 0.12 eV/Å. Atoms tagged 0 stayed where the potentials put them, and those tagged 2 moved as one body. The undoped stacks' and crystalline oxides' values were calculated beforehand in the DFT code, with the same PAW files. A threshold shift is the vacuum step of a blank, which is the same stack with a layer of HfO₂, less this stack's.", "check_against_measurements": "This method missed its check: for six elements, differences between mean shifts were 0.32 V off, where 0.25 was allowed and predicting no change gives 0.44. That supports a large change's direction, and not its size. The other quantities are unchecked. Measured with Al alone, in other stacks: +40 mV for each 10¹⁴/cm² (Suarez-Segovia et al., IEEE Electron Device Letters), and +0.12 V for 0.56 nm of its oxide (Zheng et al., IEEE Transactions on Electron Devices, 2022). No measured shift was compared for Ce.", "limits": "There is no silicon channel, gate metal or fixed charge, and the layer was put at the interface by hand. The potentials have no explicit long-range electrostatics. PET-MAD's energies favour large dipoles more than r²SCAN's do, so it probably exaggerates differences between layers. The slab's free faces can set its gap. The melt's height is fixed by an assumed volume for each oxide, which the added thickness mostly repeats.", "note": "This is one small glass. Its step scatters from glass to glass by 0.6 to 1.2 V, depending on the layer, so only the mean of many is a prediction. A state's shares are as the DFT code divides it among the atoms, and another division would give other shares.", "zero_of_the_shifts": "The blank only adds HfO₂ to HfO₂, which should shift nothing, yet its vacuum step lies 0.26 ± 0.05 V from that of the stack with no layer, for an unknown cause. So the zero of these shifts is unsure by about that much, and those from the blank were mostly more negative than the measured ones.", "threshold_shift_of_all_cells_V": {"mean": -0.369, "standard_error": 0.062, "cells": 121, "mean_from_the_stack_with_no_layer": -0.102}, "r2SCAN": {"vacuum_step_hafnia_less_silica_eV": -2.06, "slab_gap_eV": 1.657, "highest_filled_state_shares": {"O": 0.87, "Si": 0.02, "Hf": 0.01, "Ce": 0.1, "Al": 0.0}, "lowest_empty_state_shares": {"O": 0.04, "Si": 0.0, "Hf": 0.0, "Ce": 0.95, "Al": 0.0}, "threshold_shift_V": 0.632, "largest_force_left_eV_per_angstrom": 0.74, "dopants": {"Al": {"effective_coordination_number": 4.32, "oxygen_bond_angstrom": 1.801, "share_of_its_oxygens_on_Si": 0.33, "share_of_its_oxygens_on_Hf": 0.56}, "Ce": {"effective_coordination_number": 5.21, "oxygen_bond_angstrom": 2.246, "share_of_its_oxygens_on_Si": 0.45, "share_of_its_oxygens_on_Hf": 0.66}}, "Si_O_Si_bridges": 39, "oxygens_on_one_Si": 18, "O_O_bonds": 0}, "structure_from_the_learned_potentials": {"cell_angstrom": [10.5, 10.5, 29.0], "elements": "O Si Si Si O O O Si O O O Si Si O Si O Si Si Si O Si O O Si O O O Si Si O O O O O Si O O Si O O Si O O O O Si O O Si O O O O Si O Si O O O Si Si O O Si O O O O O O O O O O O O O O O Hf O O O Hf O O O Hf O O Hf O Hf O O O O Hf O O O Hf O O Hf O O Hf Hf Hf O O O Hf O Hf O O O O O Hf Hf Hf Hf O O O Hf Hf O O Hf O O O Hf Hf Hf O Hf O O O Ce Ce O O Al Al O O O O O O Ce O O O Ce Ce O Ce O O O", "tags": "00111100000110111001000110100110001110100111110011010100111110001101111012212111111212121221211121122221122121122121221212122111122212221121222111111111111111111111111", "positions_angstrom": [[3.377, 3.662, 5.814], [4.443, 4.417, 6.797], [7.182, 6.61, 8.957], [10.05, 7.861, 16.602], [8.076, 8.72, 14.18], [0.898, 6.814, 12.939], [4.053, 10.207, 8.262], [3.452, 9.07, 7.259], [10.32, 10.194, 5.627], [0.429, 7.787, 6.91], [9.6, 4.135, 7.125], [3.353, 10.309, 12.481], [4.522, 0.306, 9.696], [0.727, 4.237, 5.17], [4.591, 2.583, 12.399], [6.912, 9.598, 11.988], [9.528, 8.535, 10.049], [1.226, 7.245, 8.259], [0.24, 4.218, 8.244], [3.408, 6.742, 18.174], [5.361, 7.169, 6.742], [0.87, 9.965, 8.082], [9.397, 2.346, 5.136], [7.945, 8.492, 12.577], [0.661, 1.396, 9.929], [4.699, 8.564, 6.355], [6.509, 5.815, 10.186], [9.644, 3.925, 5.538], [10.428, 0.563, 8.757], [10.416, 3.128, 15.079], [8.308, 1.321, 11.8], [4.219, 6.012, 6.675], [7.773, 5.666, 7.769], [6.551, 6.678, 5.75], [0.744, 2.9, 10.562], [2.154, 3.622, 10.214], [10.171, 3.751, 9.662], [0.819, 9.331, 6.582], [4.903, 6.194, 12.479], [2.749, 7.837, 8.097], [1.814, 3.294, 6.016], [8.323, 7.624, 9.446], [0.397, 2.968, 12.116], [2.246, 4.556, 14.403], [7.382, 6.991, 12.357], [7.482, 4.197, 13.752], [6.019, 4.172, 6.405], [0.948, 5.666, 8.355], [6.862, 0.637, 11.482], [6.128, 0.534, 9.979], [9.992, 1.498, 7.504], [4.631, 3.463, 13.738], [1.41, 1.772, 5.606], [3.655, 3.275, 9.72], [2.364, 9.515, 6.131], [7.235, 5.285, 6.26], [3.237, 1.526, 12.524], [3.746, 1.699, 9.53], [0.446, 7.863, 9.587], [6.34, 5.879, 11.795], [0.169, 3.267, 16.66], [4.112, 3.984, 8.322], [5.928, 7.349, 8.27], [10.37, 1.303, 5.922], [6.807, 4.405, 12.296], [5.29, 7.593, 15.554], [1.483, 3.366, 7.614], [9.322, 8.599, 11.67], [3.927, 9.993, 10.99], [6.647, 4.961, 14.893], [0.6, 4.867, 16.779], [8.346, 4.826, 5.143], [1.638, 1.773, 20.136], [3.386, 5.3, 22.046], [10.385, 0.049, 22.043], [6.336, 1.799, 17.869], [6.885, 7.827, 21.856], [7.564, 2.631, 14.294], [5.195, 3.951, 19.936], [3.448, 8.115, 19.628], [8.435, 1.31, 19.998], [1.637, 9.313, 19.53], [5.614, 10.064, 16.337], [10.386, 3.826, 23.432], [3.524, 1.337, 18.307], [8.634, 2.532, 23.803], [8.693, 6.685, 20.108], [1.635, 1.163, 22.326], [0.42, 7.936, 15.27], [5.135, 7.785, 23.812], [3.386, 3.825, 23.429], [6.808, 4.292, 18.02], [5.137, 1.162, 22.326], [1.655, 6.733, 20.193], [0.446, 4.385, 19.388], [3.133, 4.249, 18.667], [3.384, 2.574, 21.842], [5.239, 0.108, 18.33], [5.209, 1.386, 20.202], [1.639, 4.972, 23.863], [3.385, 0.047, 22.04], [8.636, 6.418, 22.343], [1.635, 2.532, 23.797], [7.138, 9.717, 18.385], [1.836, 0.324, 17.937], [8.636, 10.229, 23.86], [10.386, 5.302, 22.05], [3.887, 9.195, 15.6], [10.385, 9.082, 23.438], [5.049, 5.402, 18.455], [5.115, 6.691, 20.19], [5.136, 2.531, 23.798], [10.378, 2.578, 21.845], [1.68, 5.552, 18.409], [5.136, 4.971, 23.862], [0.047, 8.125, 19.849], [10.377, 7.829, 21.857], [8.633, 7.786, 23.818], [0.284, 0.947, 13.971], [6.884, 2.575, 21.843], [1.367, 2.238, 17.007], [8.635, 1.165, 22.328], [10.195, 2.516, 19.648], [5.138, 6.414, 22.34], [6.887, 3.824, 23.431], [9.323, 9.203, 17.156], [5.163, 9.201, 19.873], [4.533, 3.534, 11.068], [6.827, 2.775, 19.612], [3.386, 9.08, 23.435], [6.888, 5.3, 22.048], [1.637, 10.228, 23.857], [9.424, 2.179, 13.26], [5.134, 10.227, 23.858], [1.633, 7.786, 23.81], [8.637, 4.973, 23.864], [6.943, 8.107, 19.759], [3.523, 2.655, 19.791], [6.886, 9.08, 23.438], [2.113, 10.317, 15.997], [1.636, 6.415, 22.34], [6.886, 0.047, 22.043], [3.383, 7.825, 21.855], [2.908, 7.639, 14.687], [7.128, 8.39, 16.097], [8.688, 5.29, 18.331], [4.226, 10.006, 13.815], [4.604, 4.742, 16.506], [1.469, 8.229, 13.797], [8.789, 10.393, 18.711], [1.947, 9.579, 12.781], [8.872, 9.16, 19.99], [5.784, 1.51, 12.329], [10.366, 0.689, 18.52], [8.875, 6.736, 16.369], [0.309, 7.243, 17.974], [5.733, 2.919, 15.898], [3.973, 1.874, 15.68], [6.69, 6.93, 18.144], [8.508, 3.863, 19.968], [4.248, 5.736, 14.46], [2.063, 1.814, 14.69], [9.331, 10.066, 9.461], [0.381, 5.404, 14.253], [9.415, 3.077, 17.656], [9.055, 4.425, 13.407], [3.57, 9.352, 17.86]]}, "structure_after_r2SCAN": {"cell_angstrom": [10.5, 10.5, 29.0], "elements": "O Si Si Si O O O Si O O O Si Si O Si O Si Si Si O Si O O Si O O O Si Si O O O O O Si O O Si O O Si O O O O Si O O Si O O O O Si O Si O O O Si Si O O Si O O O O O O O O O O O O O O O Hf O O O Hf O O O Hf O O Hf O Hf O O O O Hf O O O Hf O O Hf O O Hf Hf Hf O O O Hf O Hf O O O O O Hf Hf Hf Hf O O O Hf Hf O O Hf O O O Hf Hf Hf O Hf O O O Ce Ce O O Al Al O O O O O O Ce O O O Ce Ce O Ce O O O", "tags": "00111100000110111001000110100110001110100111110011010100111110001101111012212111111212121221211121122221122121122121221212122111122212221121222111111111111111111111111", "positions_angstrom": [[3.377, 3.662, 5.814], [4.443, 4.417, 6.797], [7.198, 6.624, 8.934], [10.324, 7.787, 16.355], [8.221, 8.762, 14.046], [1.295, 6.865, 12.623], [4.053, 10.207, 8.262], [3.452, 9.07, 7.259], [10.32, 10.194, 5.627], [0.429, 7.787, 6.91], [9.6, 4.135, 7.125], [3.649, 10.296, 12.398], [4.58, 0.331, 9.625], [0.727, 4.237, 5.17], [4.695, 2.576, 12.367], [7.084, 9.658, 11.812], [9.553, 8.541, 9.998], [1.226, 7.245, 8.259], [0.24, 4.218, 8.244], [3.782, 6.685, 17.858], [5.361, 7.169, 6.742], [0.87, 9.965, 8.082], [9.397, 2.346, 5.136], [8.054, 8.532, 12.457], [0.695, 1.375, 9.926], [4.699, 8.564, 6.355], [6.562, 5.782, 10.144], [9.644, 3.925, 5.538], [10.428, 0.563, 8.757], [10.755, 3.021, 14.798], [8.35, 1.469, 11.59], [4.219, 6.012, 6.675], [7.773, 5.666, 7.769], [6.551, 6.678, 5.75], [0.783, 2.874, 10.541], [2.186, 3.616, 10.234], [10.197, 3.737, 9.675], [0.819, 9.331, 6.582], [4.994, 6.213, 12.413], [2.749, 7.837, 8.097], [1.814, 3.294, 6.016], [8.333, 7.648, 9.416], [0.465, 2.927, 12.119], [2.595, 4.784, 14.203], [7.458, 7.049, 12.242], [7.56, 4.358, 13.776], [6.019, 4.172, 6.405], [0.948, 5.666, 8.355], [6.957, 0.685, 11.308], [6.187, 0.575, 9.844], [9.992, 1.498, 7.504], [4.836, 3.385, 13.749], [1.41, 1.772, 5.606], [3.689, 3.293, 9.729], [2.364, 9.515, 6.131], [7.235, 5.285, 6.26], [3.401, 1.476, 12.496], [3.798, 1.719, 9.55], [0.466, 7.871, 9.572], [6.427, 5.901, 11.742], [0.535, 3.229, 16.376], [4.112, 3.984, 8.322], [5.928, 7.349, 8.27], [10.37, 1.303, 5.922], [6.927, 4.448, 12.28], [5.437, 7.692, 15.573], [1.483, 3.366, 7.614], [9.46, 8.591, 11.622], [3.994, 9.949, 10.867], [6.798, 5.332, 14.774], [0.957, 4.815, 16.474], [8.346, 4.826, 5.143], [2.035, 1.648, 19.788], [3.748, 5.182, 21.761], [10.747, -0.069, 21.758], [6.688, 1.758, 17.639], [7.247, 7.709, 21.571], [7.597, 2.768, 14.287], [5.564, 3.85, 19.716], [3.813, 8.02, 19.358], [8.785, 1.204, 19.715], [2.004, 9.244, 19.329], [5.948, 10.196, 16.112], [10.748, 3.708, 23.147], [3.964, 1.418, 17.898], [8.996, 2.414, 23.518], [9.048, 6.594, 19.835], [1.998, 1.044, 22.041], [0.586, 7.784, 14.959], [5.497, 7.666, 23.527], [3.748, 3.706, 23.144], [7.206, 4.278, 17.895], [5.5, 1.043, 22.041], [2.013, 6.654, 19.896], [0.817, 4.298, 19.06], [3.468, 4.263, 18.575], [3.746, 2.455, 21.558], [5.609, 0.055, 18.167], [5.552, 1.286, 19.936], [2.002, 4.854, 23.578], [3.748, -0.072, 21.755], [8.998, 6.3, 22.058], [1.997, 2.414, 23.512], [7.474, 9.64, 18.141], [2.199, 0.306, 17.789], [8.998, 10.11, 23.575], [10.749, 5.184, 21.766], [4.176, 9.376, 15.374], [10.747, 8.963, 23.154], [5.414, 5.282, 18.232], [5.443, 6.582, 19.928], [5.498, 2.413, 23.513], [10.74, 2.459, 21.56], [2.039, 5.508, 18.107], [5.498, 4.853, 23.577], [0.413, 8.059, 19.581], [10.739, 7.71, 21.572], [8.995, 7.667, 23.533], [-0.166, 0.711, 13.857], [7.246, 2.457, 21.558], [1.686, 2.141, 16.715], [8.997, 1.047, 22.044], [10.548, 2.448, 19.353], [5.5, 6.295, 22.055], [7.249, 3.706, 23.146], [9.613, 9.136, 16.904], [5.526, 9.092, 19.654], [4.566, 3.569, 11.082], [7.22, 2.719, 19.366], [3.748, 8.962, 23.15], [7.25, 5.182, 21.763], [1.999, 10.109, 23.572], [9.328, 2.24, 13.149], [5.497, 10.109, 23.573], [1.995, 7.667, 23.525], [9.0, 4.855, 23.579], [7.31, 8.02, 19.506], [3.897, 2.595, 19.514], [7.248, 8.961, 23.153], [2.119, 10.057, 15.904], [1.998, 6.296, 22.055], [7.249, -0.071, 21.758], [3.746, 7.707, 21.57], [3.176, 7.734, 14.591], [7.368, 8.315, 15.947], [9.059, 5.222, 18.055], [4.728, 9.728, 13.452], [4.88, 4.358, 16.412], [1.749, 8.187, 13.671], [9.14, 10.303, 18.432], [2.167, 9.793, 12.971], [9.23, 9.077, 19.72], [5.886, 1.51, 12.215], [10.714, 0.596, 18.275], [9.14, 6.668, 16.207], [0.657, 7.196, 17.693], [5.569, 2.432, 15.681], [3.936, 1.158, 15.152], [6.998, 6.885, 17.897], [8.929, 3.75, 19.74], [4.512, 5.813, 14.448], [1.772, 1.247, 14.412], [9.319, 10.078, 9.445], [0.69, 5.357, 13.819], [9.775, 3.009, 17.363], [9.152, 4.494, 13.439], [3.915, 9.397, 17.681]]}, "run_times": ["melt and quench of 2 cells with the learned potential PET-MAD, 64 runs (167 atoms): 2,063 to 5,557 s each on 4 vCPUs (AMD EPYC, Intel Xeon).", "r²SCAN relaxation, 128 runs (167 atoms): 404 to 10,695 s each on 16 vCPUs (AMD EPYC, Intel Xeon).", "HSE06 single point, 3 runs (167 atoms): 471 to 1,102 s each on 16 vCPUs (AMD EPYC, Intel Xeon)."]}